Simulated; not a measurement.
{"formula": "Cs2SrMnCl6", "space_group": "Fm-3m", "property": "band gap", "method": {"name": "HSE06, without phonons or spin–orbit coupling", "program": "dft"}, "notes": ["Whether the gap is direct is judged in the zone of the magnetic cell, which is twice as large as the crystal's primitive cell and folds its bands.", "Excitations within a partly filled d shell can absorb light far below this gap.", "The remaining notes are on the crystal's structure and ground state.", "r²SCAN+U+rVV10 can choose the wrong magnetic order, or give one to a crystal that really has none."], "structure": {"cell": {"a": 10.677}, "sites": [["Cs", "8c", 0.25, 0.25, 0.25], ["Sr", "4a", 0, 0, 0], ["Mn", "4b", 0.5, 0.5, 0.5], ["Cl", "24e", 0.2637, 0, 0]], "relaxed_in": "r²SCAN+U+rVV10 (U = 1.7 eV on Mn)", "starting_structure": "a calculated one from the Alexandria database"}, "values": {"band_gap_eV": 5.75, "gap_type": "direct", "least_direct_gap_eV": 5.75, "sizes_of_the_largest_moments_within_atomic_spheres_μB": {"Mn": 4.49}}, "ground_state": {"method": "r²SCAN+U+rVV10", "program": "dft", "energy_above_hull_meV_per_atom": 13, "band_gap_eV": 4.87, "magnetic_order": "antiferromagnetic"}, "notes_on_the_results": {"notes": ["The remaining notes are on the crystal's structure and ground state.", "The spins lie 7.5 Å or more apart and hardly couple, so they would be paramagnetic at all but the lowest temperatures."], "on_the_method": {"known_error": "We have no test on such salts of divalent manganese, and in our tests on ten ionic halides without moments, to which it gave 4 to 6 eV, HSE06 was 1.1 to 2.6 eV narrower than the measured band gap."}}, "run_times": {"this_property": ["HSE06 single point with band energies (20 atoms, 16 k-points, bands at 2 k-points, spin-polarised): 75 s on 16 vCPUs (Intel Xeon)."]}}